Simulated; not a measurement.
{"formula": "GaAlAs2", "space_group": "I-42d", "property": "a calculation that gave no result", "of": {"calculation": "a search for hops corrected by DFT", "settings": {"ion": "Al", "by": "vacancy", "directions": 1}}, "method": {"name": "a search for hops corrected by DFT, for the crystal as relaxed in r²SCAN", "program": "UPET 0.3.1, and the DFT code"}, "notes": ["The remaining notes are on the crystal's structure and ground state.", "The gap in r²SCAN is typically 20 to 30% too narrow, by our tests."], "structure": {"cell": {"a": 5.672, "c": 11.349}, "sites": [["Ga", "4a", 0, 0, 0], ["Al", "4b", 0, 0, 0.5], ["As", "8d", 0.2501, 0.25, 0.125]], "relaxed_in": "r²SCAN", "starting_structure": "a calculated one from the Alexandria database"}, "ground_state": {"method": "r²SCAN", "program": "dft", "energy_above_hull_meV_per_atom": 4, "magnetic_order": "none"}, "notes_on_the_results": {"notes": ["No barrier is given for Al by vacancies, since DFT moves the saddle's atoms so far from the learned potential's places that it may be another one. The search ran in the learned potential PET-MAD, in a supercell of 64 atoms that repeats every 11.3 Å, with the crystal's lattice held. The vacancy is made by removing Al³⁺, against a uniform background charge. A real vacancy may take a lower charge than that. Energies are counted from the vacancy's lowest form, and the potential's values, with the same correction for the cell's size, are in brackets. Those values and all of the potential's other figures below come from structures that the potential relaxed and DFT didn't. The hop calculated in r²SCAN is one of 4.01 Å along ⟨201⟩, with its saddle at 1.98 eV (1.48). The potential's own energies, on structures that it relaxed and DFT didn't, give 1.48 eV. Taken as they stand, DFT's give a path in all three directions at 1.98 eV, which includes +0.03 eV for the cell's size, from structures that the potential relaxed and DFT didn't. That figure fails a check, so it may be far off, and doesn't count as a value. In the supercell the potential has 1.45 eV for the saddle that limits its own easiest path, and on the same structures, with no atom moved, a second potential, PET-OMat, has 1.21 eV."]}, "run_times": {"this_calculation": ["The learned potential PET-MAD, relaxations and nudged elastic bands for a vacancy's hops, then single points of the smaller cell in PET-OMat (63 atoms, at least 1 path, minima and saddles relaxed again with 319 atoms): 85 s on 16 vCPUs (Intel Xeon).", "The learned potential PET-MAD, finite-difference Hessian to precondition DFT's steps, 2 runs (63 atoms): 45 to 47 s each on 4 vCPUs (Intel Xeon).", "r²SCAN single point, 2 runs (63 atoms, 1 k-point, charged cell): 55 s each on 4 vCPUs (AMD EPYC).", "r²SCAN single point, 11 runs (63 atoms, 1 k-point, charged cell): 28 to 35 s each on 4 vCPUs (AMD EPYC), summing to 5.9 min.", "Together these used 60 vCPU-minutes."]}}